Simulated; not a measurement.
{"formula": "Ag3TaF8", "space_group": "C222", "property": "orbital make-up of the electronic states", "method": {"name": "r²SCAN+rVV10, with Löwdin's projections of the states", "program": "our DFT code", "known_error": "In our tests on 61 crystals, our DFT code and VASP agreed within 0.05 eV on a centre and 1 point on a share nine times in ten, but another choice of orbitals often changes a share by 10 to 60% of itself, and typically moves a centre by 0.1 eV, or by 0.3 for an early metal's d and 0.7 for a metal's p."}, "notes": ["Our DFT code projects the states on free atoms' orbitals, made orthogonal by Löwdin's method, and our own script averages over energy, so counts and shares are approximate.", "A shell's centre is the mean energy of the middle 80% of its filled states, over all its element's atoms, and its marks are the means around their 10% and 90% points. Its count includes its share of the bonds, so a formally empty shell has one too.", "What a shell has below the lowest energy that is counted, as in the 2s bands of N, O and F, is left out, so its count can be short.", "Energies are from the valence-band top, and states are counted down to −12 eV. A shell may have gaps between its marks, so its centre is a mean and needn't be a level. Weight in a distant band can pull a mark far out, and the centre too.", "The shares of the highest filled and the lowest empty state are means over any states that are degenerate with them. Those within 0.3 eV can differ, since a flatter band nearby can outweigh that state.", "These states are calculated without spin–orbit coupling, which would split Ta 5d.", "The remaining notes are on the crystal's structure and ground state.", "r²SCAN+rVV10 puts Cu's and Ag's filled d levels too high, so such a compound's gap is typically 1 to 2 eV too narrow, and can close."], "caution": "Some of these results are doubtful; see the notes after them.", "values": {"filled_shells": {"Ag 4d": {"electrons_per_atom": 9.9, "centre_eV": -1.49, "lower_mark_eV": -3.5, "upper_mark_eV": -0.5}, "Ta 5d": {"electrons_per_atom": 2.0, "centre_eV": -6.27, "lower_mark_eV": -6.8, "upper_mark_eV": -5.2}, "F 2p": {"electrons_per_atom": 5.6, "centre_eV": -4.46, "lower_mark_eV": -6.4, "upper_mark_eV": -2.5}}, "shares_within_0.3_eV_of_the_valence_band_top_percent": {"Ag 4d": 67, "F 2p": 29, "the rest": 4}, "shares_within_0.3_eV_of_the_conduction_band_bottom_percent": {"Ag 4d": 12, "F 2p": 11, "Ta 5d": 1, "the rest": 76}, "shares_of_the_highest_filled_state_percent": {"Ag 4d": 67, "F 2p": 32, "the rest": 1}, "shares_of_the_lowest_empty_state_percent": {"Ag 4d": 13, "F 2p": 10, "Ta 5d": 1, "the rest": 76}}, "structure": {"cell": {"a": 5.731, "b": 7.6, "c": 9.123}, "sites": [["Ag", "2a", 0, 0, 0], ["Ag", "4k", 0.25, 0.25, 0.8046], ["Ta", "2d", 0, 0, 0.5], ["F", "4g", 0, 0.2771, 0], ["F", "4h", 0, 0.2487, 0.5], ["F", "8l", 0.2298, -0.0018, 0.6526]], "relaxed_in": "r²SCAN+rVV10", "starting_structure": "a calculated one from the Alexandria database"}, "ground_state": {"method": "r²SCAN+rVV10", "program": "our DFT code", "energy_above_hull_meV_per_atom": 161, "magnetic_order": "none"}, "notes_on_the_results": {"notes": ["The rest of the states lies in shells that aren't named, such as most elements' outer s, or in no orbital, as between the atoms. At the conduction-band bottom it is so large that the named shells are a poor description. Most metals' empty p shells aren't projected on, so their neighbours' counts and shares take in part of that weight.", "The remaining notes are on the crystal's structure and ground state.", "The crystal's relaxation moved far from the starting structure.", "The crystal's strongest bonds, judged by their lengths, formed layers before its relaxation, and now form a three-dimensional network.", "The crystal lies 161 meV per atom above another structure of this formula, one built by analogy with a form of Na₃TaF₈, in space group C2/c."]}, "run_times": {"this_property": ["Our DFT code, r²SCAN+rVV10 single point with density of states (12 atoms, 108 k-points, 864-point k-mesh for the density of states): 25 s on 16 vCPUs (AMD EPYC)."]}}